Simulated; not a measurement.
{"subject": "A step of wet etching: the Si–O bond of Si(NHSiH₃)(OSiH₃)(OH)–OSiH₃, attacked in water by F⁻, with 3 further water molecules", "context": "The cluster is a free molecule that stands for one site of silicon oxynitride, with no lattice to hold it. The etchant is met in ammonium fluoride and buffered HF. Clusters and etchants are crossed systematically, so this needn't be a workable etch, and one step's rate isn't a film's etch rate.", "cluster_smiles": "O[Si:1](N[SiH3])(O[SiH3])[O:2][SiH3]", "etchant_smiles": "[F-:3]", "numbered_atoms": "1 is the centre, 2 leaves it, and 3 or an atom like it attacks. Protons on N, O, S and halogens are free to move, so the names are of the starting forms.", "total_charge": -1, "method": {"search": "A learned potential (OrbMol-v2), with a correction for the solvent that we fitted to DFT, searched at random for the complexes, intermediates and saddles, with protons passing directly or by way of the other molecules. It kept only paths on which the named etchant breaks the named bond, though a water may bind the centre too, and which leave the cluster's other bonds whole. So an attack by another of the molecules, on another bond or on a capping group may be faster. Most of that search ran on a quicker network that we taught to copy the potential, which then refined the lowest. All structures are closed shells, so no path by way of radicals, or of the solid's own electrons and holes, was searched.", "structures_and_vibrations": "B3LYP-D4 in PySCF, in a C-PCM continuum of water with SMD's radii (but at least 2 Å for metals), then converged the lowest candidates, followed each saddle downhill to both its ends by relaxations in short steps, and gave the vibrations, by differences of its forces. Its basis is def2-SVP on H to F, and def2-TZVP on heavier atoms without the main groups' f functions, with diffuse functions on N, chalcogens and halogens. Every structure, vibration and energy here is from DFT or beyond. ", "energies": "Final energies are single points by PySCF, in the def2-TZVPD basis with density fitting, in SMD's continuum of water at 25 °C, with SMD18's radii for Br and I and at least 2 Å for each metal. Elements past Kr have def2's scalar-relativistic core potentials, and there is no other relativity, no spin–orbit coupling and no counterpoise correction. The second continuum is C-PCM, with 1.2 times the van der Waals radii (1.32 Å for H, and at least 2.4 Å for metals) and no surface tensions. The values in a vacuum are on the same structures. There most ions with two or more negative charges don't bind their last electrons, which only the basis holds in. CCSD(T) is a composite estimate of its basis limit in a vacuum, with ωB97M-V's solvation energy added: Hartree–Fock in quadruple zeta, MP2's correlation extrapolated from triple and quadruple zeta (both by PySCF), and Psi4's DLPNO-CCSD(T) less its local MP2 in triple zeta, with its normal cut-offs, but for a tight one on pairs and looser ones on triples. The bases are jun-cc-pV(n+d)Z for H, B to F and Al to Cl, cc-pwCVnZ for the d block, and aug-cc-pwCVnZ less its highest diffuse shell for the heavier p block, with core potentials from Cu on. The d block's outer cores and the heavier p block's d shells are correlated, and other cores are frozen. On 14 small reactions of ours, the local approximation was 0.014 eV (0.6% of their mean size) from canonical CCSD(T) on average, and at most 0.04 eV (3%), and bound every complex a little too weakly.", "charges_and_bond_orders": "Charges, Wiberg's bond orders (both in intrinsic atomic orbitals) and frontier levels are ωB97M-V's in SMD. Atoms are numbered by their lines in that point's own structure, and angles are in degrees.", "free_energies": "A free energy adds to each method's energy the zero-point and thermal terms of a rigid rotor and harmonic oscillator, with Grimme's free-rotor entropy for soft modes, at 1 mol/L. Each state is the lowest arrangement that was found for it, with no symmetry number or entropy of conformers, so values are for one bond. Changes of conformer and of hydrogen bonds, the moves of protons away from an intermediate's centre or within the reactants' and products' complexes, and a metal's uptake of water are all taken to be fast.", "barriers_and_rates": "The barrier is the largest rise in free energy along the path, from the separate reactants, their complex, or any intermediate that is reached before that rise's top. B3LYP-D4, with estimated thermal terms, judges which minima off the path are so reached. But where such a minimum seemed deep enough to raise the barrier, and its way in lay within about 30 kJ/mol of that top, ωB97M-V at 25 °C settles it for all methods. Every method's barrier is along the path that is lowest by ωB97M-V, which needn't be its own lowest. Rates are Eyring's, with no tunnelling or recrossing. The continuum is that of pure water at 25 °C at every temperature, which is a rough stand-in for a hot or concentrated bath, and its own entropy is counted in the energy. Bringing molecules together costs a gas's entropy here, so a barrier from the separate reactants probably grows too fast with temperature, by roughly 15 kJ/mol in 100 K, and these rates give no reliable activation energy."}, "known_errors": "These calculations missed their check against measurements, in every method. On 31 measured rates of molecules in water, ωB97M-V's barriers are 13 kJ/mol (17%) off on average, which is over a hundredfold in rate. It orders 49 of 53 clearly different pairs of molecules' rates rightly, but its differences are about as far off as the measured ones are large. Against 19 etch rates of Si, Ge and their compounds, each taken as one site's barrier, it's 27 kJ/mol (30%) off, and orders only 16 of 21 clear pairs rightly, so it doesn't predict selectivities. Its 22 activation energies are 30 kJ/mol (51%) too low on average. No molecule tested an oxidation, fluoride's attack on Si, or any bond of Si or Ge but Si–O, and nothing tested HfO₂, ZrO₂, a low-k film or any III–V compound but AlN. For Si–O bonds, ωB97M-V's barriers are 13 kJ/mol (19%) too high on average for four methylsiloxanes with H₃O⁺ and OH⁻, but 30 (30%) too low against six etch rates of silica. In our own tests, three new searches in place of the one, with an earlier and less thorough way of following them up, moved 102 barriers by 4 kJ/mol (6%) on average, 13 of them by over 10, and by at most 26. Converging and vibrating the structures again in a triple-zeta basis on every atom moved 21 smaller cases' barriers by 1.2 kJ/mol (1.4%) on average, and by at most 4. The forces leave out the grid's response. Adding it, on a finer grid, moved 34 structures' free energies by 0.3 kJ/mol on average (0.4% of a typical barrier), and by at most 3.", "separate_reactants": {"about": "The zero of every level is the cluster alone at 1 mol/L, and the etchant together with its waters at 1 mol/L, each in the continuum.", "cluster": {"centre": "Si2", "centre's_charge": 1.91, "centre's_neighbours": [{"atoms": "Si2–O7", "group": "O(Si), which leaves", "length_ang": 1.63, "bond_order": 0.72, "charge": -1.02, "hydrogen_bonds_accepted": 0}, {"atoms": "Si2–O1", "group": "OH", "length_ang": 1.638, "bond_order": 0.76, "charge": -0.9, "hydrogen_bonds_accepted": 0, "angle_from_the_leaving_atom": 103}, {"atoms": "Si2–N3", "group": "NH(Si)", "length_ang": 1.701, "bond_order": 0.78, "charge": -1.21, "hydrogen_bonds_accepted": 0, "angle_from_the_leaving_atom": 114}, {"atoms": "Si2–O5", "group": "O(Si)", "length_ang": 1.63, "bond_order": 0.71, "charge": -1.02, "hydrogen_bonds_accepted": 0, "angle_from_the_leaving_atom": 109}], "highest_filled_eV": -9.947, "lowest_empty_eV": 0.745}, "etchant_with_its_waters": {"molecules": "F⁻ + 3 H₂O", "highest_filled_eV": -11.043, "imaginary_modes_counted_as_real_per_cm": ["44i"]}}, "mechanism": "associative: the centre takes a new group, and the bond breaks afterwards", "lowest_path_found": [{"point": "the reactants' complex", "molecules": "Si₄H₁₁NO₃ + F⁻ + 3 H₂O", "free_energy_at_25_C_kJ_per_mol": {"ωB97M-V": 25.1, "PBE0-D3(BJ)": 21.5, "r²SCAN-D4": 16.9, "LC-ωPBE-D3(BJ)": 28.5, "ωB97M-V in C-PCM": 25.2}, "energy_without_thermal_terms_by_ωB97M-V_kJ_per_mol": -52.6, "centre": "Si2", "centre's_charge": 1.88, "centre's_neighbours": [{"atoms": "Si2–O7", "group": "O(Si), which leaves", "length_ang": 1.636, "bond_order": 0.71, "charge": -1.01, "hydrogen_bonds_accepted": 0}, {"atoms": "Si2–O1", "group": "OH", "length_ang": 1.612, "bond_order": 0.83, "charge": -0.94, "hydrogen_bonds_accepted": 0, "angle_from_the_leaving_atom": 106}, {"atoms": "Si2–N3", "group": "NH(Si)", "length_ang": 1.715, "bond_order": 0.76, "charge": -1.2, "hydrogen_bonds_accepted": 1, "angle_from_the_leaving_atom": 113}, {"atoms": "Si2–O5", "group": "O(Si)", "length_ang": 1.648, "bond_order": 0.68, "charge": -1.01, "hydrogen_bonds_accepted": 1, "angle_from_the_leaving_atom": 106}]}, {"point": "saddle 1", "what": "Between the two ends of its descents, Si2–F9 forms.", "unstable_mode_per_cm": "118i", "that_mode_mostly_changes": ["Si2–F9"], "free_energy_at_25_C_kJ_per_mol": {"ωB97M-V": 34.2, "PBE0-D3(BJ)": 44.5, "r²SCAN-D4": 31.3, "LC-ωPBE-D3(BJ)": 46.1, "ωB97M-V in C-PCM": 34.8}, "energy_without_thermal_terms_by_ωB97M-V_kJ_per_mol": -45.1, "centre": "Si2", "centre's_charge": 1.86, "centre's_neighbours": [{"atoms": "Si2–O7", "group": "O(Si), which leaves", "length_ang": 1.648, "bond_order": 0.69, "charge": -1.01, "hydrogen_bonds_accepted": 0}, {"atoms": "Si2–O1", "group": "OH", "length_ang": 1.656, "bond_order": 0.73, "charge": -0.91, "hydrogen_bonds_accepted": 0, "angle_from_the_leaving_atom": 114}, {"atoms": "Si2–N3", "group": "NH(Si)", "length_ang": 1.71, "bond_order": 0.78, "charge": -1.18, "hydrogen_bonds_accepted": 0, "angle_from_the_leaving_atom": 118}, {"atoms": "Si2–O5", "group": "O(Si)", "length_ang": 1.676, "bond_order": 0.63, "charge": -1.02, "hydrogen_bonds_accepted": 0, "angle_from_the_leaving_atom": 100}, {"atoms": "Si2–F9", "group": "F", "length_ang": 2.277, "bond_order": 0.18, "charge": -0.66, "hydrogen_bonds_accepted": 2, "angle_from_the_leaving_atom": 82}]}, {"point": "intermediate 1", "what": "an adduct", "molecules": "Si₄H₁₁NO₃F⁻ + 3 H₂O", "free_energy_at_25_C_kJ_per_mol": {"ωB97M-V": 22.7, "PBE0-D3(BJ)": 29.7, "r²SCAN-D4": 19.1, "LC-ωPBE-D3(BJ)": 32.7, "ωB97M-V in C-PCM": 18.7}, "energy_without_thermal_terms_by_ωB97M-V_kJ_per_mol": -67.8, "centre": "Si2", "centre's_charge": 1.85, "centre's_neighbours": [{"atoms": "Si2–O7", "group": "O(Si), which leaves", "length_ang": 1.781, "bond_order": 0.51, "charge": -1.02, "hydrogen_bonds_accepted": 1}, {"atoms": "Si2–O1", "group": "OH", "length_ang": 1.695, "bond_order": 0.67, "charge": -0.87, "hydrogen_bonds_accepted": 1, "angle_from_the_leaving_atom": 91}, {"atoms": "Si2–N3", "group": "NH(Si)", "length_ang": 1.75, "bond_order": 0.71, "charge": -1.17, "hydrogen_bonds_accepted": 1, "angle_from_the_leaving_atom": 90}, {"atoms": "Si2–O5", "group": "O(Si)", "length_ang": 1.678, "bond_order": 0.65, "charge": -1.01, "hydrogen_bonds_accepted": 0, "angle_from_the_leaving_atom": 91}, {"atoms": "Si2–F9", "group": "F", "length_ang": 1.735, "bond_order": 0.47, "charge": -0.65, "hydrogen_bonds_accepted": 0, "angle_from_the_leaving_atom": 178}]}, {"point": "saddle 2", "what": "Between the two ends of its descents, Si2–O7 breaks.", "unstable_mode_per_cm": "127i", "that_mode_mostly_changes": ["Si2–O7"], "free_energy_at_25_C_kJ_per_mol": {"ωB97M-V": 66.7, "PBE0-D3(BJ)": 70.3, "r²SCAN-D4": 57.5, "LC-ωPBE-D3(BJ)": 78.1, "ωB97M-V in C-PCM": 62.4}, "energy_without_thermal_terms_by_ωB97M-V_kJ_per_mol": -13.9, "centre": "Si2", "centre's_charge": 1.89, "centre's_neighbours": [{"atoms": "Si2–O7", "group": "O(Si), which leaves", "length_ang": 2.463, "bond_order": 0.17, "charge": -1.03, "hydrogen_bonds_accepted": 2}, {"atoms": "Si2–O1", "group": "OH", "length_ang": 1.64, "bond_order": 0.75, "charge": -0.9, "hydrogen_bonds_accepted": 1, "angle_from_the_leaving_atom": 83}, {"atoms": "Si2–N3", "group": "NH(Si)", "length_ang": 1.702, "bond_order": 0.8, "charge": -1.18, "hydrogen_bonds_accepted": 0, "angle_from_the_leaving_atom": 80}, {"atoms": "Si2–O5", "group": "O(Si)", "length_ang": 1.635, "bond_order": 0.71, "charge": -1.01, "hydrogen_bonds_accepted": 0, "angle_from_the_leaving_atom": 83}, {"atoms": "Si2–F9", "group": "F", "length_ang": 1.655, "bond_order": 0.55, "charge": -0.61, "hydrogen_bonds_accepted": 0, "angle_from_the_leaving_atom": 176}]}, {"point": "the products' complex", "molecules": "Si₃H₇NO₂F⁻ + SiH₄O + 3 H₂O", "free_energy_at_25_C_kJ_per_mol": {"ωB97M-V": 33.5, "PBE0-D3(BJ)": 29.9, "r²SCAN-D4": 25.6, "LC-ωPBE-D3(BJ)": 39.0, "ωB97M-V in C-PCM": 31.5}, "energy_without_thermal_terms_by_ωB97M-V_kJ_per_mol": -34.1, "centre": "Si2", "centre's_charge": 1.9, "centre's_neighbours": [{"atoms": "Si2–O7", "group": "OH(Si), which leaves", "length_ang": 3.515, "bond_order": 0, "charge": -0.93, "hydrogen_bonds_accepted": 1}, {"atoms": "Si2–O1", "group": "O", "length_ang": 1.584, "bond_order": 0.94, "charge": -1.03, "hydrogen_bonds_accepted": 3}, {"atoms": "Si2–N3", "group": "NH(Si)", "length_ang": 1.712, "bond_order": 0.76, "charge": -1.21, "hydrogen_bonds_accepted": 0}, {"atoms": "Si2–O5", "group": "O(Si)", "length_ang": 1.638, "bond_order": 0.69, "charge": -1.02, "hydrogen_bonds_accepted": 0}, {"atoms": "Si2–F9", "group": "F", "length_ang": 1.632, "bond_order": 0.59, "charge": -0.6, "hydrogen_bonds_accepted": 0}]}], "barrier": {"at_25_C_kJ_per_mol": {"ωB97M-V": 66.7, "PBE0-D3(BJ)": 70.3, "r²SCAN-D4": 57.5, "LC-ωPBE-D3(BJ)": 78.1, "ωB97M-V in C-PCM": 62.4}, "range_over_the_methods_kJ_per_mol": 20.6, "that_range_as_percent_of_ωB97M-V's_barrier": 31, "by_ωB97M-V_it_runs": "from the separate reactants to saddle 2", "its_parts_by_ωB97M-V_kJ_per_mol": {"energy_in_a_vacuum": -105.4, "the_continuum": 91.6, "zero_point_energy": 14.3, "thermal_enthalpy": -6.6, "minus_T_times_entropy": 72.9}, "the_same_rise_by_the_structures'_B3LYP-D4_kJ_per_mol": 79.0}, "rates": [{"celsius": 25, "barrier_by_ωB97M-V_kJ_per_mol": 66.7, "log10_of_the_rate_per_second_with_1_mol_per_L_of_etchant": {"ωB97M-V": 1.1, "PBE0-D3(BJ)": 0.5, "r²SCAN-D4": 2.7, "LC-ωPBE-D3(BJ)": -0.9, "ωB97M-V in C-PCM": 1.9}, "log10_of_the_dilute_rate_constant_from_the_separate_reactants_by_ωB97M-V_L_per_mol_s": 1.1}, {"celsius": 80, "barrier_by_ωB97M-V_kJ_per_mol": 79.2, "log10_of_the_rate_per_second_with_1_mol_per_L_of_etchant": {"ωB97M-V": 1.2, "PBE0-D3(BJ)": 0.6, "r²SCAN-D4": 2.5, "LC-ωPBE-D3(BJ)": -0.5, "ωB97M-V in C-PCM": 1.8}}], "net_reaction": {"about": "That bond's reaction with the neutral reagent, between separate molecules in the continuum with no explicit water, each at 1 mol/L but for water, which is pure. Against eight measured equilibria, ωB97M-V's net reactions are 28 kJ/mol (109%) too favourable for the four in which HF replaces a borate's OH, and 6 (47%) off on average for the rest. Against the NBS tables (Wagman et al., J. Phys. Chem. Ref. Data 11, Suppl. 2, 1982), ωB97M-V in SMD hydrates a lone HF 14 kJ/mol (43%) too weakly, and a water 4 kJ/mol (16%) too strongly, which by itself makes the side with HF too high.", "smiles": "F + O[Si](N[SiH3])(O[SiH3])O[SiH3] >> O[SiH3] + O[Si](F)(N[SiH3])O[SiH3]", "free_energy_at_25_C_kJ_per_mol": {"ωB97M-V": -29.4, "PBE0-D3(BJ)": -26.6, "r²SCAN-D4": -32.4, "LC-ωPBE-D3(BJ)": -24.4, "CCSD(T)": -28.7, "ωB97M-V in C-PCM": -26.9}, "energy_without_thermal_terms_by_ωB97M-V_kJ_per_mol": -21.2}, "starts_in_the_search": 9865, "series": ["Si(OH)–OSiH₃, with OSiH₃ or NHSiH₃ on the centre, in which what changes is the number of NHSiH₃ groups on the centre", "Si(NHSiH₃)(OSiH₃)(OH)–OSiH₃ with each etchant"], "structures_ang": {"the separate cluster": ["O -2.642 -0.299 -0.688", "Si -1.043 -0.126 -0.378", "N -0.275 1.007 -1.388", "Si 0.816 2.270 -0.908", "O -0.769 0.400 1.140", "Si -0.181 0.034 2.635", "O -0.471 -1.644 -0.534", "Si 0.899 -2.505 -0.849", "H -3.190 0.500 -0.712", "H -0.459 0.936 -2.390", "H 0.129 3.364 -0.174", "H 1.883 1.741 -0.023", "H 1.424 2.828 -2.140", "H 0.655 1.166 3.096", "H 0.636 -1.202 2.563", "H -1.313 -0.168 3.570", "H 1.018 -2.733 -2.309", "H 0.794 -3.804 -0.147", "H 2.089 -1.764 -0.366"], "the reactants' complex": ["O 1.110 0.875 1.690", "Si 0.692 0.742 0.138", "N -0.890 1.326 -0.172", "Si -1.899 1.012 -1.557", "O 0.721 -0.814 -0.404", "Si 1.689 -1.693 -1.427", "O 1.840 1.540 -0.712", "Si 2.102 2.546 -1.989", "F -0.212 -0.206 3.506", "O 0.200 -2.762 2.921", "O -2.412 -0.190 2.089", "O -1.503 -2.387 0.613", "H 0.565 0.434 2.433", "H -1.119 2.187 0.332", "H -3.162 0.334 -1.166", "H -2.253 2.285 -2.233", "H -1.156 0.138 -2.492", "H 3.047 -1.827 -0.850", "H 1.061 -3.025 -1.572", "H 1.773 -1.018 -2.743", "H 0.893 2.601 -2.847", "H 2.417 3.905 -1.489", "H 3.246 2.023 -2.769", "H -0.360 -2.822 2.121", "H 0.085 -1.818 3.197", "H -1.633 -0.194 2.710", "H -2.115 0.398 1.370", "H -1.950 -1.677 1.131", "H -0.776 -1.910 0.171"], "saddle 1": ["O -1.617 -0.945 -1.451", "Si -0.956 0.192 -0.445", "N -0.314 -0.259 1.074", "Si -1.050 0.051 2.605", "O -2.371 0.907 0.098", "Si -3.060 2.389 0.012", "O -0.272 1.464 -1.240", "Si 0.841 1.715 -2.422", "F 0.926 -0.851 -1.190", "O 3.088 -0.307 0.199", "O 2.390 -2.464 1.870", "O 0.848 -3.337 -0.333", "H -0.937 -1.489 -1.876", "H 0.559 -0.780 1.091", "H -1.274 1.499 2.856", "H -2.359 -0.630 2.781", "H -0.122 -0.461 3.647", "H -2.160 3.440 0.551", "H -4.302 2.361 0.822", "H -3.409 2.739 -1.389", "H 0.660 0.789 -3.565", "H 0.614 3.100 -2.910", "H 2.230 1.634 -1.915", "H 2.284 -0.454 -0.366", "H 2.967 0.577 0.577", "H 2.719 -1.662 1.408", "H 1.842 -2.895 1.178", "H 1.345 -3.899 -0.945", "H 0.891 -2.424 -0.724"], "intermediate 1": ["O -0.653 1.059 -1.322", "Si 0.505 0.501 -0.218", "N 0.156 0.260 1.480", "Si 0.237 -1.275 2.284", "O 2.049 0.234 -0.818", "Si 3.406 1.143 -0.962", "O 0.059 -1.193 -0.538", "Si 0.866 -2.349 -1.369", "F 0.881 2.166 0.096", "O -2.763 0.771 1.501", "O -2.519 2.823 -0.403", "O -2.738 -1.447 -0.312", "H -1.144 0.339 -1.744", "H 0.383 1.057 2.074", "H 1.424 -2.089 1.918", "H -0.970 -2.110 2.074", "H 0.330 -0.985 3.741", "H 3.207 2.298 -1.873", "H 4.458 0.268 -1.538", "H 3.879 1.642 0.354", "H -0.013 -3.548 -1.412", "H 1.149 -1.943 -2.771", "H 2.144 -2.748 -0.728", "H -2.828 1.538 0.890", "H -1.792 0.620 1.565", "H -1.832 2.242 -0.816", "H -3.225 2.888 -1.065", "H -2.894 -0.706 0.311", "H -1.760 -1.456 -0.400"], "saddle 2": ["O 1.397 -1.036 0.783", "Si 0.236 -1.180 -0.367", "N 0.205 -0.177 -1.742", "Si 0.709 -0.540 -3.358", "O -1.188 -1.768 0.183", "Si -1.902 -2.523 1.457", "O -0.602 0.908 0.638", "Si -2.188 1.212 0.587", "F 0.848 -2.526 -1.111", "O 1.170 2.764 0.009", "O 3.307 0.970 -0.070", "O 0.691 0.587 2.854", "H 1.217 -0.484 1.583", "H -0.098 0.779 -1.573", "H -0.070 -1.654 -3.958", "H 0.488 0.685 -4.167", "H 2.146 -0.911 -3.445", "H -1.573 -1.833 2.727", "H -1.428 -3.928 1.536", "H -3.365 -2.511 1.239", "H -2.487 2.640 0.917", "H -2.783 0.958 -0.759", "H -2.973 0.390 1.558", "H 0.941 3.097 -0.871", "H 0.461 2.084 0.223", "H 2.807 0.171 0.187", "H 2.608 1.665 -0.085", "H 0.105 0.846 2.073", "H 1.321 1.316 2.953"], "the products' complex": ["O 1.253 0.457 -0.222", "Si 0.571 -0.596 -1.189", "N -0.191 -1.899 -0.381", "Si -1.659 -2.728 -0.782", "O -0.554 0.011 -2.213", "Si -1.645 1.192 -2.551", "O -0.072 0.843 1.952", "Si -1.648 0.359 1.955", "F 1.700 -1.198 -2.203", "O 2.084 -0.251 3.413", "O 1.582 3.014 -0.962", "O 3.548 -0.115 1.011", "H 0.460 0.703 1.091", "H 0.286 -2.242 0.454", "H -1.764 -3.918 0.097", "H -1.660 -3.165 -2.202", "H -2.864 -1.883 -0.584", "H -3.016 0.653 -2.389", "H -1.457 2.349 -1.642", "H -1.450 1.629 -3.954", "H -1.793 -1.080 2.294", "H -2.355 1.156 2.988", "H -2.278 0.600 0.632", "H 1.256 0.120 3.039", "H 2.696 -0.228 2.644", "H 1.449 2.062 -0.700", "H 0.685 3.369 -1.045", "H 2.721 0.120 0.502", "H 4.115 0.668 0.946"]}, "run_times": ["search by a learned potential (OrbMol-v2) plus a model of solvation (29 atoms): 541 s on 32 vCPUs (AMD EPYC).", "convergence of saddles, with the descents to their ends, by B3LYP-D4 in C-PCM water, in PySCF, 2 runs (29 atoms): 638 to 683 s each on 16 vCPUs (AMD EPYC).", "relaxation of the lowest candidates by B3LYP-D4 in C-PCM water, in PySCF, 3 runs (29 atoms): 445 to 470 s each on 16 vCPUs (AMD EPYC, Intel Xeon).", "vibrations by B3LYP-D4 in C-PCM water, in PySCF, 5 runs (29 atoms): 640 to 817 s each on 32 vCPUs (AMD EPYC, Intel Xeon).", "search by a learned potential (OrbMol-v2) plus a model of solvation, 3 runs (10 to 19 atoms): 118 to 198 s each on 16 vCPUs (Intel Xeon).", "relaxation of the lowest candidates by B3LYP-D4 in C-PCM water, in PySCF (19 atoms): 233 s on 8 vCPUs (Intel Xeon).", "vibrations by B3LYP-D4 in C-PCM water, in PySCF, 2 runs (15 to 19 atoms): 201 to 247 s each on 16 vCPUs (AMD EPYC).", "relaxation of the lowest candidates by B3LYP-D4 in C-PCM water, in PySCF, 4 runs (2 to 15 atoms): 12 to 194 s each on 4 vCPUs (AMD EPYC, Intel Xeon).", "vibrations by B3LYP-D4 in C-PCM water, in PySCF, 3 runs (2 to 10 atoms): 7 to 75 s each on 4 vCPUs (AMD EPYC, Intel Xeon).", "search by a learned potential (OrbMol-v2) plus a model of solvation, 2 runs (2 to 6 atoms): 11 to 18 s each on 4 vCPUs (AMD EPYC).", "def2-TZVPD single points in PySCF, in four functionals in SMD water, and in ωB97M-V also in C-PCM and a vacuum, 5 runs (29 atoms): 567 to 730 s each on 8 vCPUs (AMD EPYC, Intel Xeon).", "def2-TZVPD single points in PySCF, in four functionals in SMD water, and in ωB97M-V also in C-PCM and a vacuum, 5 runs (2 to 19 atoms): 11 to 361 s each on 4 vCPUs (AMD EPYC, Intel Xeon)."]}